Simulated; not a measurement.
{"title": "Na dissolved in MoSi₂", "series": ["Guests in MoSi₂, between the sites", "Guests in MoSi₂, on the Mo site", "Guests in MoSi₂, on the Si site", "Na in silicides, between the sites", "Na in silicides, on a metal's site", "Na in silicides, on a non-metal's site"], "method": "Plane-wave PAW DFT in our DFT code, in a neutral periodic cell of the ideal crystal, of fixed size, at 0 K, with no zero-point energy or spin–orbit coupling. The learned potential PET-OMat-S 1.0 proposed starting structures, and gives none of the values. r²SCAN relaxed them with quicker settings: a 2×2×2 k-mesh, a smearing of 0.2 eV, coarser grids, larger cores for a host's late metals, and plane waves that fade out around 390 eV. r²SCAN's energies are single points at those structures, on a 5×5×5 mesh (interpolated from a coarser one) with that cutoff at 450 eV and a search for lower electronic and magnetic states, and are extrapolated from a smearing of 0.1 eV to none. PBEsol, RPBE and optB86b-vdW gave single points on the coarse mesh, with spin only where r²SCAN has moments and with those structures stretched to each one's own lattice, and take r²SCAN's correction for the mesh.", "definitions": "A solution energy is that of putting one guest atom in the crystal, and is positive where that costs energy. The guest comes from body-centred cubic Na. A removed host atom goes to a reservoir at either of two limits. Each is where the host meets that pure element (body-centred cubic Mo; diamond-cubic Si) or, if that comes first, where the other element's vacancies cost nothing. Each method has its own limits, which are named as in r²SCAN. These are outer bounds, which ignore antisites, the host's other compounds and any that the guest would form. A relaxation volume is by how much the defect would swell the crystal at a fixed shape (which the bulk modulus also assumes), from the cell's pressure. The strain energy is roughly what that swelling would take off the solution energy, and hasn't been taken off. A route's highest saddle includes the making of any vacancy, and so is its activation energy in equilibrium, along its easiest direction. Routes and sites that aren't listed aren't compared, and may be lower.", "known_errors": "These solution energies haven't been checked against measurements. Interstitials' barriers in compounds haven't been checked against measurements. In compounds, activation energies were on average 51% off the measured ones, and 9 of 10 were too high. That misses our mark for the values. In tests, a final mesh 1.6 times as dense moved 9 solution energies by 0.03 eV on average (0.9% of their size, and 0.06 eV at most). Cells of twice the size moved 15 solution energies by 0.05 eV on average (1.4% of their size, and 0.19 eV at most). VASP in our DFT code's place moved 9 solution energies by 0.01 eV on average (0.3% of their size, and 0.03 eV at most).", "doubts": ["Some of these results are doubtful; see the notes after them."], "host": {"name": "MoSi₂", "structure": "tetragonal MoSi₂ type", "space_group": "I4/mmm (139)", "r²SCAN lattice constants, Å": [3.202, 3.202, 7.819], "r²SCAN bulk modulus, GPa": 219, "supercell": "192 sites, at least 15.01 Å from their images", "formation energy, eV per atom": {"r²SCAN": -0.47, "PBEsol": -0.6, "RPBE": -0.46, "optB86b-vdW": -0.46}, "r²SCAN mean Bader charges, e": {"Mo": 0.15, "Si": -0.08}, "r²SCAN chemical potentials, in eV from the pure elements'": {"Mo-rich": {"Mo": 0.0, "Si": -0.71}, "Si-rich": {"Mo": -1.41, "Si": 0.0}}}, "sites": {"on the Mo site": {"solution energy, eV": {"against pure Mo": {"r²SCAN": 4.95, "PBEsol": 4.8, "RPBE": 4.74, "optB86b-vdW": 4.5}, "Mo-rich": {"r²SCAN": 4.95, "PBEsol": 4.8, "RPBE": 4.74, "optB86b-vdW": 4.5}, "Si-rich": {"r²SCAN": 3.54, "PBEsol": 3.0, "RPBE": 3.36, "optB86b-vdW": 3.12}}, "agreement": "r²SCAN, PBEsol, RPBE and optB86b-vdW put its value against pure Mo from 4.50 to 4.95 eV, a spread of 9% of r²SCAN's value.", "in r²SCAN": {"guest's nearest atoms' distances, Å": {"Si": [2.67, 2.67, 2.67, 2.67, 2.67, 2.67, 2.67, 2.67, 2.68, 2.68], "Mo": [3.2, 3.2, 3.2, 3.2]}, "guest's Bader charge, e": 0.75, "guest's Bader volume, Å³": 6.2, "guest's moment, μB": 0.0, "relaxation volume, Å³": 7.1, "those distances in the perfect crystal, Å": {"Si": [2.6, 2.6, 2.6, 2.6, 2.6, 2.6, 2.6, 2.6, 2.62, 2.62], "Mo": [3.2, 3.2, 3.2, 3.2]}, "guest's distance from the site, Å": 0.0, "largest move of a host atom, Å": 0.08, "strain energy of the fixed cell, eV": 0.01, "atoms around the guest (x y z from it, Å)": "Si 1.65 1.65 -1.30; Si 1.65 -1.65 -1.30; Si 1.65 -1.65 1.30; Si -1.65 1.65 -1.30; Si 1.65 1.65 1.30; Si -1.65 1.65 1.30; Si -1.65 -1.65 -1.30; Si -1.65 -1.65 1.30; Si 0.00 0.00 -2.68; Si 0.00 0.00 2.68; Mo -3.20 0.00 0.00; Mo 0.00 -3.20 0.00; Mo 0.00 3.20 0.00; Mo 3.20 0.00 0.00"}}, "on the Si site": {"solution energy, eV": {"against pure Si": {"r²SCAN": 3.36, "PBEsol": 3.63, "RPBE": 3.4, "optB86b-vdW": 3.18}, "Mo-rich": {"r²SCAN": 2.66, "PBEsol": 2.72, "RPBE": 2.71, "optB86b-vdW": 2.49}, "Si-rich": {"r²SCAN": 3.36, "PBEsol": 3.63, "RPBE": 3.4, "optB86b-vdW": 3.18}}, "agreement": "r²SCAN, PBEsol, RPBE and optB86b-vdW put its value against pure Si from 3.18 to 3.63 eV, a spread of 13% of r²SCAN's value.", "in r²SCAN": {"guest's nearest atoms' distances, Å": {"Si": [2.6, 2.63, 2.63, 2.63, 2.63, 3.13, 3.14, 3.14, 3.14], "Mo": [2.72, 2.73, 2.73, 2.73, 2.73]}, "guest's Bader charge, e": 0.72, "guest's Bader volume, Å³": 6.1, "guest's moment, μB": 0.0, "relaxation volume, Å³": 6.5, "those distances in the perfect crystal, Å": {"Si": [2.58, 2.63, 2.63, 2.63, 2.63, 3.2, 3.2, 3.2, 3.2], "Mo": [2.6, 2.6, 2.6, 2.6, 2.62]}, "guest's distance from the site, Å": 0.03, "largest move of a host atom, Å": 0.12, "strain energy of the fixed cell, eV": 0.01, "atoms around the guest (x y z from it, Å)": "Si 0.00 0.00 -2.60; Si 1.60 -1.61 1.33; Si 1.60 1.61 1.33; Si -1.61 -1.60 1.33; Si -1.61 1.61 1.33; Mo 0.00 0.00 2.72; Mo 1.66 -1.66 -1.38; Mo 1.66 1.66 -1.38; Mo -1.66 -1.66 -1.38; Mo -1.67 1.66 -1.38; Si 3.13 0.00 -0.04; Si 0.00 -3.14 -0.04; Si 0.00 3.14 -0.04; Si -3.14 0.00 -0.04"}}, "added, as an interstitial": {"solution energy, eV": {"r²SCAN": 7.44, "PBEsol": 7.63, "RPBE": 7.42, "optB86b-vdW": 7.14}, "in r²SCAN": {"form": "The guest is on a site of Si, 0.53 Å from its centre. An atom of Si (2.2 Å from the guest) lies off the sites, 2.17 Å from an atom of Si.", "guest's nearest atoms' distances, Å": {"Si": [2.24, 2.49, 2.5, 2.59, 2.69], "Mo": [2.49, 2.49]}, "guest's moment, μB": 0.0, "relaxation volume, Å³": 23.5, "atoms around the guest (x y z from it, Å)": "Si 2.14 0.00 0.66; Mo -1.18 1.71 -1.37; Mo -1.18 -1.71 -1.37; Si -1.16 1.70 1.42; Si -1.16 -1.70 1.42; Si 0.50 0.00 -2.54; Si -2.69 0.00 0.00; Mo 0.57 0.00 2.71; Mo 2.17 1.64 -1.27; Mo 2.17 -1.64 -1.27; Si 0.45 3.20 -0.03; Si 0.45 -3.20 -0.03; Si 2.07 2.03 1.41; Si 2.07 -2.03 1.41", "strain energy of the fixed cell, eV": 0.15}}}, "notes_on_the_results": {"doubts": ["In r²SCAN the guest and a vacancy on the Si sites still repel by 0.54 eV when 4.53 Å apart. If that comes from the cell's size, that site's solution, binding and activation energies are off by up to as much.", "The route as an interstitial has doubts, which its own record lists.", "The route by Si vacancies has doubts, which its own record lists."]}, "run_times": ["r²SCAN relaxation of the perfect supercell, in our DFT code (192 atoms): 129 s on 16 vCPUs (AMD EPYC).", "r²SCAN single points at the full cutoff, on the fine mesh with a search for lower electronic states, and on the coarse mesh, in our DFT code, 7 runs (192 to 193 atoms): 592 to 927 s each on 32 vCPUs (AMD EPYC, Intel Xeon).", "single points in PBEsol, RPBE, optB86b-vdW, in our DFT code, 4 runs (192 to 193 atoms): 216 to 1,769 s each on 8 vCPUs (AMD EPYC, Intel Xeon).", "relaxations of a reference crystal or molecule in each functional, in our DFT code, 8 runs (1 to 8 atoms): 5 to 59 s each on 8 vCPUs (AMD EPYC).", "a search for single sites' forms with the learned potential PET-OMat-S 1.0, which only proposes structures, 2 runs (192 atoms): 43 s each on 4 vCPUs (AMD EPYC).", "r²SCAN relaxations of one site, in our DFT code, 2 runs (192 atoms): 155 to 158 s each on 8 vCPUs (AMD EPYC).", "a search for forms and paths with the learned potential PET-OMat-S 1.0, which only proposes structures (193 atoms): 814 s on 8 vCPUs (AMD EPYC).", "a stretch of the search for the lowest path, which is many r²SCAN relaxations and elastic bands, in our DFT code, 2 runs (193 atoms): 1,073 to 2,830 s each on 16 vCPUs (AMD EPYC)."]}